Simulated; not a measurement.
{"formula": "Sr3As2", "space_group": "Pnma", "property": "electric field gradients and quadrupole couplings", "method": {"name": "r²SCAN+rVV10", "program": "dft", "known_error": "In our tests on 74 crystals, 83 quadrupole couplings of various elements lay typically 10% from the measured ones, and within 25% four times in five, though small ones can be far off."}, "notes": ["The gradients are for atoms at rest. Vzz is the tensor's principal value of largest size. A coupling is the size of eQVzz/h, for the isotope's tabulated quadrupole moment Q (Stone, IAEA, INDC(NDS)-0833, 2021). A site's number counts its element's sites in the structure's order.", "The remaining notes are on the crystal's structure and ground state.", "The gap in r²SCAN+rVV10 is typically 20 to 30% too narrow, by our tests."], "caution": "Some of these results are doubtful; see the notes after them.", "structure": {"cell": {"a": 8.126, "b": 4.536, "c": 17.212}, "sites": [["Sr", "4c", 0.0178, 0.25, 0.106], ["Sr", "4c", 0.1425, 0.25, 0.7172], ["Sr", "4c", 0.369, 0.25, 0.9363], ["As", "4c", 0.1537, 0.25, 0.3007], ["As", "4c", 0.2681, 0.25, 0.5448]], "relaxed_in": "r²SCAN+rVV10", "starting_structure": "a guess, made by putting other elements into another crystal's structure, and relaxing or resizing it with learned potentials"}, "values": {"sites": {"Sr1": {"Vzz_1e21_V_per_m2": -3.45, "asymmetry": 0.71, "isotope": "87Sr", "quadrupole_coupling_size_MHz": 25.4, "highest_NQR_line_MHz": 4.06}, "Sr2": {"Vzz_1e21_V_per_m2": 5.01, "asymmetry": 0.69, "isotope": "87Sr", "quadrupole_coupling_size_MHz": 36.9, "highest_NQR_line_MHz": 5.91}, "Sr3": {"Vzz_1e21_V_per_m2": 6.99, "asymmetry": 0.38, "isotope": "87Sr", "quadrupole_coupling_size_MHz": 51.6, "highest_NQR_line_MHz": 8.49}, "As1": {"Vzz_1e21_V_per_m2": 4.0, "asymmetry": 0.83, "Vzz_axis": "at 89° to its shortest bond (to Sr)", "isotope": "75As", "quadrupole_coupling_size_MHz": 30.0, "highest_NQR_line_MHz": 16.7}, "As2": {"Vzz_1e21_V_per_m2": -4.89, "asymmetry": 0.9, "Vzz_axis": "along b", "isotope": "75As", "quadrupole_coupling_size_MHz": 36.8, "highest_NQR_line_MHz": 20.7}}}, "ground_state": {"method": "r²SCAN+rVV10", "program": "dft", "energy_above_hull_meV_per_atom": 0, "magnetic_order": "none"}, "notes_on_the_results": {"notes": ["By Löwdin's projections, As1's p orbital along the axis of Vzz holds 1.34 electrons, and the two across it 1.37 each on average; As2's p orbital along the axis of Vzz holds 1.39 electrons, and the two across it 1.34 each on average. These counts move charge from anions to cations, so they compare only between sites with like neighbours, and to about 0.03 electron. In our tests an imbalance of under 0.2 electron followed the gradient poorly.", "Where the asymmetry is near 1, Vzz's sign and axis say little."]}, "run_times": {"this_property": ["r²SCAN+rVV10 single point with electric field gradients (20 atoms, 64 k-points): 24 s on 16 vCPUs (AMD EPYC).", "r²SCAN+rVV10 single point (20 atoms, 64 k-points): 23 s on 16 vCPUs (AMD EPYC).", "Together these used 13 vCPU-minutes."]}}